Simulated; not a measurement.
{"formula": "CsBiSiS4", "space_group": "P2_1/c", "property": "electronic permittivity and Born charges", "method": {"name": "HSE06 perturbation theory, with the ions held, on the structure from r²SCAN+rVV10", "program": "dft", "known_error": "In our tests of HSE06 on 19 crystals without moments, the electronic permittivity was typically 2% from the measured one, and at worst 35% too low."}, "notes": ["The indices and the reflectance, at normal incidence, hold well below the gap and above the vibrations, and the polarisability is by Clausius and Mossotti's relation. A single permittivity is a mean over directions, and the single index and the reflectance follow from the mean electronic permittivity. The principal indices are listed lowest first, and the birefringence is their spread.", "Tensors have x along a and y in the plane of a and b, and a Born tensor is that of the atom at its site's listed position, with a row for each direction of the field. An element's sites are numbered in the structure's order.", "The structure's stability wasn't tested in HSE06.", "The values leave out spin–orbit coupling.", "The remaining notes are on the crystal's structure and ground state.", "Without spin–orbit coupling, the gap in r²SCAN+rVV10 of a compound of Pb, Bi or Po can be far wider than the real one, as it is in PbTe and Bi₂Te₃.", "With spin–orbit coupling a gap in r²SCAN+rVV10 is usually too narrow, so it needn't be nearer the real one than the gap without."], "caution": "Some of these results are doubtful; see the notes after them.", "values": {"electronic_permittivity": 5.1, "refractive_index": 2.26, "principal_refractive_indices": [2.032, 2.283, 2.44], "birefringence": 0.408, "reflectance_below_the_gap": 0.149, "electronic_polarisability_Å3_per_formula_unit": 26.9, "electronic_permittivity_tensor": [[4.37, 0, -0.61], [0, 5.21, 0], [-0.61, 0, 5.72]], "born_charges_e": [{"site": "Cs", "mean": 1.5, "tensor": [[1.99, 0.01, 0.18], [0.05, 1.29, 0.11], [0.19, 0.06, 1.23]]}, {"site": "Bi", "mean": 4.28, "tensor": [[3.02, -0.67, -0.9], [-1.07, 4.19, 0.21], [-0.98, 0.16, 5.62]]}, {"site": "Si", "mean": 2.29, "tensor": [[1.39, 0.1, -1.1], [-0.5, 2.5, -0.97], [-0.73, -0.87, 2.97]]}, {"site": "S1", "mean": -1.94, "tensor": [[-1.91, 0.05, 0.25], [0.4, -1.14, 0.61], [0.22, 0.39, -2.78]]}, {"site": "S2", "mean": -1.99, "tensor": [[-1.52, 0.19, 0.11], [0.23, -2.37, 0.52], [-0.27, 0.49, -2.09]]}, {"site": "S3", "mean": -2.09, "tensor": [[-1.58, -0.05, 0.8], [0.28, -2.42, -0.18], [1.08, -0.08, -2.28]]}, {"site": "S4", "mean": -2.04, "tensor": [[-1.39, -0.41, 0.66], [-0.61, -2.06, 0.12], [0.49, 0.46, -2.67]]}]}, "structure": {"cell": {"a": 9.348, "b": 6.856, "c": 12.892, "beta": 109.01}, "sites": [["Cs", "4e", 0.0676, 0.2492, 0.3917], ["Bi", "4e", 0.448, 0.6606, 0.6307], ["Si", "4e", 0.3244, 0.7492, 0.3482], ["S", "4e", 0.1888, 0.7436, 0.4506], ["S", "4e", 0.2844, 0.5172, 0.2341], ["S", "4e", 0.2929, 0.4887, 0.756], ["S", "4e", 0.4406, 0.2169, 0.0533]], "relaxed_in": "r²SCAN+rVV10", "starting_structure": "a measured one from the Crystallography Open Database"}, "ground_state": {"method": "r²SCAN+rVV10", "program": "dft", "energy_above_hull_meV_per_atom": 0, "magnetic_order": "none"}, "notes_on_the_results": {"notes": ["Those differ slightly, which adds to the error of any difference between the runs, and can by itself fail a check.", "The field's k-mesh was a little too coarse. So HSE06's response is corrected by two thirds of the change that r²SCAN shows from that mesh to a converged one, since HSE06's electronic permittivity changed by about that share in our tests. Uncorrected, the mean electronic permittivity is 5.05."]}, "run_times": {"this_property": ["HSE06 single point (28 atoms, 9 k-points): 48 s on 16 vCPUs (Intel Xeon).", "HSE06 DFPT permittivity and Born charges with their ground state (28 atoms, 9 k-points): 29 min on 32 vCPUs (Intel Xeon).", "r²SCAN DFPT permittivity and Born charges with their ground state (28 atoms, 9 k-points): 77 s on 16 vCPUs (AMD EPYC).", "r²SCAN DFPT permittivity and Born charges with their ground state (28 atoms, 24 k-points, further k-points of its own for the field's response): 98 s on 16 vCPUs (Intel Xeon).", "Together these used 16 vCPU-hours."]}}